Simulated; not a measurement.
{"formula": "Ge4Se3S", "space_group": "P-1", "property": "a dopant's or impurity's charge states, levels and formation energy", "of": {"defect": "Br on S's site"}, "series": ["Guests on S's site in Ge4Se3S (P-1)", "Br on S's site in different crystals"], "results": {"r²SCAN+rVV10": {"method": {"name": "r²SCAN+rVV10 supercell at one k-point, searched from several starting structures in PBEsol, corrected for its size, and set against HSE06's band edges, with the energies of the states that are stable or nearly so from a larger supercell of 144 atoms at four k-points", "program": "VASP 6.6.1 for the supercells and the alignment of the band edges, and our DFT code for the host's permittivities, gap in HSE06 and competing phases, with our own scripts for the search, the relaxations and the size correction", "known_error": "As it's run here, 16 levels of single donors were 0.12 eV from measured ones on average, or 39% of their mean depth. It gave no value for 4 more, which may be the harder ones. The tests of the method as it's run here weren't blind: the calculation, and our rules for which values count, were refined after results on those cases had been seen, though nothing was fitted to them. With earlier builds and no larger supercell, a blind test missed our pass mark on 20 donors, whose depths were 0.15 eV from measured ones on average (75% of the mean depth). Formation energies were checked only for 8 interstitial 3d metals in Si, and were 0.43 eV (16%) from measured ones on average, and mostly too low.", "formation_energies": "They are VASP's, all raised by 0.03 eV, which is our DFT code's difference from it on single points at a charge of +1, each with its own elements. That is because VASP's PAW files here are lighter."}, "values": {"host_band_gap_in_HSE06_eV": 1.46, "stable_charges": [1, 0], "further_charges_may_be_stable": true, "transition_levels": [{"charges": "+1/0", "rests_on": "a hydrogen-like model with r²SCAN's band mass", "above_valence_band_eV": 1.44, "below_conduction_band_eV": 0.01, "kind": "shallow donor"}], "formation_energy_with_fermi_level_at_valence_band_top_eV": {"+1": 0.29, "0": 1.74}, "formation_energy_with_fermi_level_in_mid_gap_eV": 1.02, "growth_for_these_energies": {"favours_the_defect": "most", "chemical_potentials_from_elements_at_0_K_eV": {"Br": -1.08, "S": -0.6}, "in_equilibrium_with": ["the phases into which the crystal would decompose, in its place", "Br₂ gas at 1000 K and 1 bar", "elemental Ge", "solid GeS₂ from the Materials Project"]}}, "bader_charges": {"method": "Bader's partition of r²SCAN+rVV10's density in our DFT code, on VASP's structures and spins, in units of e. They are usually much smaller than formal charges.", "by_the_cell's_charge": {"+1": {"guest": -0.51, "atom_that_it_replaces": -0.86, "nearest_neighbours": [{"element": "Ge", "count": 2, "mean_charge": 0.77, "in_the_perfect_crystal": 0.74}]}}}, "second_code": {"method": "Our DFT code repeated the stable states in r²SCAN+rVV10 as single points on VASP's structures and spins, with its own PAW files and its own energies of the elements. It then searched each for a lower electronic state, with the spin free and the atoms held. The structures, the band edges, any change in a larger supercell and any hydrogen-like estimate are taken from the first calculation, so those aren't checked.", "formation_energy_from_the_elements_in_mid_gap": {"VASP_eV": 0.51, "dft_eV": 0.54, "difference_as_percent": 6.3}, "search_by_charge": {"+1": "It found no state more than 0.05 eV lower."}}}, "HSE06": {"method": {"name": "HSE06 supercell at one k-point, with the atoms relaxed from where r²SCAN+rVV10 left them after a search in PBEsol, and corrected for its size, with r²SCAN+rVV10's changes of energy in a larger supercell of 144 atoms at four k-points", "program": "Our DFT code, after the semilocal runs in VASP 6.6.1, with our own scripts for the search, the relaxations and the size correction", "known_error": "As it's run here, 19 levels of single donors were 0.10 eV from measured ones on average, or 32% of their mean depth. It gave no value for 1 more, which may be the harder ones. The tests of the method as it's run here weren't blind: the calculation, and our rules for which values count, were refined after results on those cases had been seen, though nothing was fitted to them. With an earlier build of VASP, no larger supercell and the atoms held, a blind test missed our pass mark on 20 donors, whose depths were 0.13 eV from measured ones on average (59% of the mean depth)."}, "values": {"host_band_gap_eV": 1.47, "stable_charges": [1, 0], "further_charges_may_be_stable": true, "transition_levels": [{"charges": "+1/0", "rests_on": "a hydrogen-like model with r²SCAN's band mass", "above_valence_band_eV": 1.45, "below_conduction_band_eV": 0.01, "kind": "shallow donor"}]}}, "DD-RSH-CAM": {"method": {"name": "DD-RSH-CAM supercell at one k-point, with the atoms relaxed from where r²SCAN+rVV10 left them after a search in PBEsol, and corrected for its size, with r²SCAN+rVV10's changes of energy in a larger supercell of 144 atoms at four k-points", "program": "Our DFT code, after the semilocal runs in VASP 6.6.1, with our own scripts for the search, the relaxations and the size correction", "known_error": "As it's run here, 20 levels of single donors were 0.15 eV from measured ones on average, or 50% of their mean depth, and mostly too deep. The tests of the method as it's run here weren't blind: the calculation, and our rules for which values count, were refined after results on those cases had been seen, though nothing was fitted to them. With an earlier build of VASP, no larger supercell and the atoms held, a blind test missed our pass mark on 17 donors, whose depths were 0.19 eV from measured ones on average (79% of the mean depth)."}, "values": {"host_band_gap_eV": 1.41, "stable_charges": [1, 0], "further_charges_may_be_stable": true, "transition_levels": [{"charges": "+1/0", "rests_on": "a hydrogen-like model with r²SCAN's band mass", "above_valence_band_eV": 1.4, "below_conduction_band_eV": 0.01, "kind": "shallow donor"}]}}}, "agreement": "The functionals r²SCAN+rVV10, HSE06 and DD-RSH-CAM agree that this defect can turn positive (a donor level), and that it is stable at a charge of +1 and 0. A level counts here however deep it is, and needn't dope the crystal. Further charges may be stable in each. The one level that can be compared is (+1/0): r²SCAN+rVV10, HSE06 and DD-RSH-CAM make it shallow by the same hydrogen-like model, and differ by under 1% of the gap. These results aren't independent: the hybrids start from r²SCAN+rVV10's structures and spins, or from each other's, and try no other charge, and r²SCAN+rVV10 takes HSE06's band edges.", "formation_energy_from_the_elements_in_mid_gap": {"about": "The guest comes from its element at 0 K, and any atom that it replaces returns to its own, so no compound limits their chemical potentials. The Fermi level is in the middle of HSE06's gap, and each method has its own lowest charge there. The elements have r²SCAN's structures and magnetic orders in each method, but for weak moments and moves worth under 0.05 eV, and any change that r²SCAN found in a larger supercell is added in each. Unless it's noted otherwise, the r²SCAN and rev-vdW-DF2 values are VASP's, shifted by our DFT code's difference from it on single points in r²SCAN. The HSE06 value comes from the same code and supercells as its levels, with no dispersion forces. The rev-vdW-DF2 value comes from single points in VASP on r²SCAN's structures and spins, at each charge within 0.5 eV of the lowest in r²SCAN. HSE06's and rev-vdW-DF2's formation energies haven't been checked against measurements.", "r²SCAN+rVV10": {"program": "VASP, shifted towards our DFT code", "charge": 1, "energy_eV": 0.54}, "HSE06": {"program": "our DFT code", "charge": 1, "energy_eV": 0.45, "by_charge_with_fermi_level_at_valence_band_top_eV": {"+1": -0.29}}, "rev-vdW-DF2": {"program": "VASP, shifted towards our DFT code", "charge": 1, "energy_eV": 0.43}, "agreement": {"on_the_sign": "they agree", "spread_eV": 0.11, "spread_as_percent_of_the_mean_size": 23}}, "explaining_quantities": {"about": "These are for the first supercell, and the charges that came out stable, except those whose energy is only an estimate. Each functional relaxes from the last one's structure, and stops once it's predicted to gain under 8 meV more (16 in r²SCAN, after its first step), so distances may be a few hundredths of an Å off its own minimum, or still the last one's. One k-point can split bonds that should be equal, by as much as 6% for a soft centre in a narrow gap, and so a splitting of that size doesn't show a real distortion. A guest's move off its site may be false too. Orbitals are Kohn–Sham ones at the supercell's one k-point, which misses the band edges, and count from that functional's own valence-band top with no correction for the cell's charge, so they aren't transition levels. The nearest atoms needn't all be bonded.", "host_band_edges_on_r²SCAN+rVV10's_structure_with_the_mean_potentials_aligned": {"r²SCAN+rVV10": {"valence_band_top_eV": 0.0, "conduction_band_bottom_eV": 1.1}, "HSE06": {"valence_band_top_eV": -0.16, "conduction_band_bottom_eV": 1.3}}, "host_static_permittivity_in_r²SCAN_principal_values": [17.0, 17.6, 21.9], "r²SCAN+rVV10": {"moments_and_shares": "within VASP's atomic spheres", "nearest_atoms_of_the_replaced_atom_Å": {"Ge": [2.44, 2.44, 2.45]}, "by_charge": {"+1": {"nearest_atoms_Å": {"Ge": [2.66, 2.68, 3.31]}, "guest_off_its_site_Å": 0.04, "largest_move_of_a_host_atom_Å": 0.86, "the_cell's_moment_μB": 0, "highest_filled_orbital": {"eV": -0.16, "percent_on_the_guest": 1}, "lowest_empty_orbital": {"eV": 1.18, "percent_on_the_guest": 1}}}}, "HSE06": {"moments_and_shares": "Hirshfeld's and Voronoi's, in our DFT code", "nearest_atoms_of_the_replaced_atom_Å": {"Ge": [2.43, 2.43, 2.43]}, "by_charge": {"+1": {"nearest_atoms_Å": {"Ge": [2.65, 2.66, 3.31]}, "guest_off_its_site_Å": 0.05, "largest_move_of_a_host_atom_Å": 0.86, "the_cell's_moment_μB": 0, "highest_filled_orbital": {"eV": -0.16, "percent_on_the_guest": 1}, "lowest_empty_orbital": {"eV": 1.55, "percent_on_the_guest": 1}}}}, "DD-RSH-CAM": {"moments_and_shares": "Hirshfeld's and Voronoi's, in our DFT code", "nearest_atoms_of_the_replaced_atom_Å": {"Ge": [2.43, 2.44, 2.44]}, "by_charge": {"+1": {"nearest_atoms_Å": {"Ge": [2.65, 2.66, 3.32]}, "guest_off_its_site_Å": 0.05, "largest_move_of_a_host_atom_Å": 0.87, "the_cell's_moment_μB": 0, "highest_filled_orbital": {"eV": -0.14, "percent_on_the_guest": 1}, "lowest_empty_orbital": {"eV": 1.51, "percent_on_the_guest": 1}}}}}, "structure": {"host": {"relaxed_in": "r²SCAN+rVV10", "relaxed_by": "our DFT code", "cell": {"a": 5.879, "b": 5.879, "c": 11.485, "alpha": 101.76, "beta": 102.22, "gamma": 100.71}, "sites": [["Ge", "2i", 0.1277, 0.246, 0.1248], ["Ge", "2i", 0.2418, 0.616, 0.6208], ["Ge", "2i", 0.2437, 0.8702, 0.3798], ["Ge", "2i", 0.3627, 0.2547, 0.8678], ["Se", "2i", 0.2075, 0.697, 0.1512], ["Se", "2i", 0.2975, 0.8064, 0.8498], ["Se", "2i", 0.3033, 0.2989, 0.3545], ["S", "2i", 0.1889, 0.2112, 0.6502]], "starting_structure": "an ordered model of a disordered alloy, made by putting other elements into a structure from the Materials Project or the Crystallography Open Database and relaxing it with the learned potential PET-OMat"}, "defect_in_r²SCAN+rVV10": {"supercell_vectors_Å": [[-11.759, 0.017, -0.021], [3.539, -2.952, -10.849], [-3.71, -11.548, 0.007]], "the_16_nearest_atoms_from_the_guest_by_charge_Å": {"+1": [["Ge", -0.06, 2.64, -0.32], ["Ge", -2.63, -0.43, -0.3], ["Ge", 0.79, -0.66, 3.14], ["Ge", 1.38, -1.2, -2.94], ["Ge", 1.08, -3.42, -0.33], ["Ge", 3.56, -0.48, -0.32], ["Se", -2.87, -0.03, 2.19], ["Se", -0.47, 2.86, 2.19], ["Se", 1.34, 1.34, -3.23], ["Se", 2.46, 2.84, -0.01], ["Se", -2.34, -2.94, -0.01], ["S", -1.0, -1.59, -3.27], ["Se", 0.66, -3.01, 2.21], ["Se", 3.1, -0.09, 2.21], ["Ge", -2.01, 1.78, -2.93], ["Se", -3.39, 2.81, -0.05]]}}}, "notes": {"on all the methods": ["Charges from +1 to −1 were calculated, in a supercell of 64 atoms whose images lie 11.8 Å apart. There, at one mean-value k-point, away from Γ, VASP relaxed 16 defect structures with PBEsol, and then, with r²SCAN+rVV10, the best at each charge that the defect held. A relaxation stops, often at its first step in the second functional, once it is predicted to gain under 4 meV more in the first or 8 meV in the second (16 after its first step), and that gain is counted. One that runs out of steps may have up to 50 meV left. The size correction (after Kumagai and Oba) uses a static permittivity of 17 to 22 by axis. Of the structures in PBEsol, 4 began from random distortions, at a charge of +1. Where PBEsol left other forms near the best there, the lowest few were relaxed in r²SCAN+rVV10 too. That stage found no clearly lower state that is counted.", "At a charge of −1 the extra electrons spread widely from each of the search's usual starting structures that settled in PBEsol, whose conduction band lies too low. So four distorted starting structures were relaxed again at a k-point where that band lies 0.48 eV higher. The lowest structure that kept those electrons localised wasn't the best at that charge back at the usual k-point. A DX centre isn't ruled out.", "Only the nearest neighbours are listed, so longer bonds may be left out.", "Every value leaves out spin–orbit coupling, which in r²SCAN+rVV10 hardly changes the host's gap.", "The host was relaxed with its symmetry kept. On a coarser k-mesh that both codes took, VASP's gap with the supercell's PAW files differs from our DFT code's in HSE06 by −0.006 eV (−0.4%), and in DD-RSH-CAM by +0.026 eV (+1.8%).", "DD-RSH-CAM's share of exact exchange comes from the electronic permittivity in r²SCAN, and wasn't made self-consistent. Fitted to the screening in the random-phase approximation on r²SCAN's bands, its inverse range is 1.24 Å⁻¹.", "The search can still miss a lower structure. In 91 settled defects of a random sample, twelve further random starting structures at each charge that they held lowered the least energy at some Fermi level by over 0.1 eV in 11, in r²SCAN's first supercell. The median of those falls was 0.4 eV (17% of the gap), and the largest 1.9 eV. Counting unstable charges too, 27 of 424 states fell by over 0.1 eV. This record's values include no such further random structures.", "To scale any error here, 0.1 eV is 6.9% of this crystal's gap in HSE06. The tests and other runs of ours that the methods' notes cite mostly used earlier builds of the programs."], "on r²SCAN+rVV10": ["Aligned by the mean electrostatic potential, HSE06's valence-band top lies 0.16 eV below r²SCAN+rVV10's, and its conduction-band bottom 0.19 eV above r²SCAN+rVV10's, whose gap is 1.10 eV with the supercell's settings. Unless it is said below, a deep level stays put while those edges move, so its depth changes by that edge's shift.", "With r²SCAN+rVV10, VASP also relaxed the states that are stable or nearly so in a larger supercell, of 144 atoms whose images lie 15.6 Å apart, and corrected them likewise. That changed their energies by +0.03 eV at +1. In that cell they and the perfect crystal were last relaxed with four k-points in place of one, which by itself changed their energies by up to 0.01 eV. The results include those changes, while the structures are the first cell's. Any other charge takes the change of the nearest one that was repeated. Counting from the valence-band top, the first cell alone gave (+1/0) shallow, about 0.011 eV from the conduction-band bottom by a hydrogen-like model.", "The level (+1/0) is shallow: no deeper state of its electron was found by a search that began in PBEsol, and a hydrogen-like model with a calculated band mass of 0.28 free-electron masses binds it by roughly 0.011 eV.", "At a charge of +1, it has 2 Ge at 2.67 Å, where S had 3 Ge at 2.44 Å (of which 1 Ge is now 3.31 Å away), and one Ge atom has moved 0.9 Å away from the defect's site.", "These energies put the crystal 31 meV per atom above its competing phases of other formulas, so it is taken as level with them, which narrows the chemical potentials' range or fixes them.", "Br₂ is taken as no richer than at 1000 K and 1 bar, and all else is at 0 K.", "The chemical potentials rest on energies at 0 K in r²SCAN+rVV10, by our DFT code, of the elements, the host and any competing phases, each relaxed within its symmetry and searched for lower magnetic states in small cells. Those phases were picked from lists of known and predicted crystals by earlier calculations and learned potentials' estimates, so one may have been missed. Unmeasured cells that seem to be only the host with a little of the guest weren't counted."], "on HSE06": ["Our DFT code then relaxed the perfect cell and two of the defect's structures in HSE06, on the same lattice but without dispersion forces. The perfect cell's atoms moved by up to 0.02 Å, which gained 0.02 eV, and the defect's structures were given the same moves beforehand. The valence-band top and the gap of 1.47 eV are HSE06's by our DFT code for the crystal's own cell, whose atoms were relaxed likewise, but on a k-mesh and with its symmetry kept. That widened the gap by 0.01 eV.", "At each structure's end our DFT code searched for a lower electronic state, with the net spin free. The atoms were held in that search, so it can miss a state that is lower only once they have moved. For the states that count it found none more than 0.03 eV lower.", "With r²SCAN+rVV10, VASP also relaxed the states that are stable or nearly so in a larger supercell, of 144 atoms whose images lie 15.6 Å apart, and corrected them likewise. That changed their energies by +0.03 eV at +1. In that cell they and the perfect crystal were last relaxed with four k-points in place of one, which by itself changed their energies by up to 0.01 eV. HSE06 wasn't run in that cell, and its energies at those charges are given the same changes. Any other charge takes the change of the nearest one that was repeated.", "As the Fermi level rises through the gap, the defect's charge goes from +1 to 0. (+1/0) is shallow: no deeper state of its electron was found, and a hydrogen-like model with a calculated band mass of 0.28 free-electron masses binds it by roughly 0.011 eV. No negative state was found to be stable in the gap.", "Counting from the valence-band top, the study from r²SCAN+rVV10's energies, in HSE06's gap of 1.46 eV on r²SCAN's structure, has (+1/0) shallow, about 0.011 eV from the conduction-band bottom by a hydrogen-like model.", "At a charge of +1, it has 2 Ge at 2.65 Å, where S had 3 Ge at 2.43 Å (of which 1 Ge is now 3.31 Å away), and one Ge atom has moved 0.9 Å away from the defect's site.", "In HSE06 some of the charge is in a band at a charge of 0, so that state is left out.", "The defect's own relaxation in HSE06 gained 0.02 eV at +1.", "These further numbers aren't settled. A state at a charge of 0 isn't counted, since some of the charge is in a band. If it is counted, then by HSE06's own states, at +1 and 0, (+1/0) lies 0.09 eV below the conduction-band bottom. The energy of so spread an electron depends on the cell. At its one k-point, the perfect crystal's lowest empty level lies 0.14 eV above the conduction-band bottom, and the electron gains up to 0.09 eV by exchange with itself.", "A shallow level's depth isn't the hybrid's own, since the model takes the mass and permittivity that the study in r²SCAN used."], "on DD-RSH-CAM": ["Our DFT code then relaxed the perfect cell and two of the defect's structures in DD-RSH-CAM, on the same lattice but without dispersion forces. The perfect cell's atoms moved by up to 0.02 Å, which gained 0.01 eV, and the defect's structures were given the same moves beforehand. The valence-band top and the gap of 1.41 eV are DD-RSH-CAM's by our DFT code for the crystal's own cell, whose atoms were relaxed likewise, but on a k-mesh and with its symmetry kept. That hardly changed the gap. DD-RSH-CAM's share of exact exchange falls from 100% at short range to 8% at long range, which is the inverse of the crystal's electronic permittivity, and is half way between at 0.4 Å.", "At each structure's end our DFT code searched for a lower electronic state, with the net spin free. The atoms were held in that search, so it can miss a state that is lower only once they have moved. For the states that count it found none more than 0.03 eV lower.", "With r²SCAN+rVV10, VASP also relaxed the states that are stable or nearly so in a larger supercell, of 144 atoms whose images lie 15.6 Å apart, and corrected them likewise. That changed their energies by +0.03 eV at +1. In that cell they and the perfect crystal were last relaxed with four k-points in place of one, which by itself changed their energies by up to 0.01 eV. DD-RSH-CAM wasn't run in that cell, and its energies at those charges are given the same changes. Any other charge takes the change of the nearest one that was repeated.", "As the Fermi level rises through the gap, the defect's charge goes from +1 to 0. (+1/0) is shallow: no deeper state of its electron was found, and a hydrogen-like model with a calculated band mass of 0.28 free-electron masses binds it by roughly 0.011 eV. No negative state was found to be stable in the gap.", "Counting from the valence-band top, the study from r²SCAN+rVV10's energies, in HSE06's gap of 1.5 eV, has (+1/0) shallow, about 0.011 eV from the conduction-band bottom by a hydrogen-like model.", "At a charge of +1, it has 2 Ge at 2.66 Å, where S had 3 Ge at 2.43 Å (of which 1 Ge is now 3.32 Å away), and one Ge atom has moved 0.9 Å away from the defect's site.", "In DD-RSH-CAM some of the charge is in a band at a charge of 0, so that state is left out.", "The defect's own relaxation in DD-RSH-CAM gained 0.02 eV at +1.", "These further numbers aren't settled. A state at a charge of 0 isn't counted, since some of the charge is in a band. If it is counted, then by DD-RSH-CAM's own states, at +1 and 0, (+1/0) lies 0.13 eV below the conduction-band bottom. The energy of so spread an electron depends on the cell. At its one k-point, the perfect crystal's lowest empty level lies 0.14 eV above the conduction-band bottom, and the electron gains up to 0.13 eV by exchange with itself.", "A shallow level's depth isn't the hybrid's own, since the model takes the mass and permittivity that the study in r²SCAN used."]}, "run_times": ["HSE06 single point, with a search for lower states, in our DFT code (64 atoms): 206 s on 8 vCPUs (AMD EPYC).", "HSE06 relaxation, with a search for lower states, in our DFT code, 3 runs (64 atoms): 131 to 480 s each on 8 vCPUs (AMD EPYC).", "HSE06 band edges of the host in our DFT code (16 atoms): 18 s on 16 vCPUs (AMD EPYC).", "HSE06 relaxation of the host's own cell in our DFT code (16 atoms): 236 s on 8 vCPUs (Intel Xeon).", "HSE06 band edges of the host in our DFT code (16 atoms): 35 s on 8 vCPUs (AMD EPYC).", "DD-RSH-CAM single point, with a search for lower states, in our DFT code (64 atoms): 311 s on 8 vCPUs (AMD EPYC).", "DD-RSH-CAM relaxation, with a search for lower states, in our DFT code, 3 runs (64 atoms): 286 to 649 s each on 8 vCPUs (AMD EPYC).", "DD-RSH-CAM band edges of the host in our DFT code (16 atoms): 32 s on 16 vCPUs (AMD EPYC).", "DD-RSH-CAM relaxation of the host's own cell in our DFT code (16 atoms): 495 s on 8 vCPUs (Intel Xeon).", "DD-RSH-CAM band edges of the host in our DFT code (16 atoms): 177 s on 8 vCPUs (Intel Xeon).", "HSE06 single point of a reference in our DFT code, 2 runs (4 to 32 atoms): 9 to 44 s each on 8 vCPUs (AMD EPYC).", "r²SCAN+rVV10 single point, with a search for lower states, in our DFT code, 2 runs (64 atoms): 77 to 227 s each on 8 vCPUs (AMD EPYC, Intel Xeon).", "r²SCAN+rVV10 single point of a reference in our DFT code, 2 runs (4 to 32 atoms): 3 to 9 s each on 8 vCPUs (AMD EPYC, Intel Xeon)."]}